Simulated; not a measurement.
{"formula": "MgTaOsAl", "space_group": "F-43m", "property": "relaxed structure and formation energy", "method": {"name": "r²SCAN", "program": "dft", "known_error": "On alloys and other crystals with few anions or none in our tests, it missed measured formation enthalpies by 0.05 eV per atom and volumes by 1.5% on average. Its competing phases and elements may have used any of our builds. Put on one zero, their energies agreed within 0.13 meV per atom in nine of ten, but about one magnetic run in fifty ended in another state."}, "notes": ["A learned potential took the relaxation's first steps, and DFT finished it. No distortion of lower symmetry was looked for, except any that an order of spins or orbitals brings, so the crystal may be unstable against one.", "The values with spin–orbit coupling rest on a further run, with no atom moved. All the others leave it out.", "The hull is built from a list of measured and predicted phases of these elements, in the same method. Most of those were relaxed by a learned potential and then loosely by DFT, which in a few left the potential's cell as it was.", "In our tests the cohesive energies of 22 transition metals missed by 0.4 eV per atom on average, and a compound carries its elements' errors in proportion.", "Our list of phases has no other structure of this formula, so none was compared.", "In an intermetallic compound, boride, carbide or silicide of a transition metal, the gap in r²SCAN can be too wide as well as too narrow."], "values": {"formation_energy_eV_per_atom": -0.358, "energy_above_hull_meV_per_atom": 54, "cohesive_energy_eV_per_atom": 5.7, "band_gap_eV": 0.72, "gap_is_direct": false, "least_direct_gap_eV": 1.24, "density_g_per_cm3": 11.34, "volume_Å3_per_atom": 15.47, "magnetic_order": "none", "formation_energy_with_spin_orbit_eV_per_atom": -0.359, "band_gap_with_spin_orbit_eV": 0.63, "least_direct_gap_with_spin_orbit_eV": 1.15, "dimensions_of_bonding": 3, "is_polar": false, "nearest_neighbours_Å": {"Mg–Al": 2.72, "Mg–Ta": 2.72, "Ta–Os": 2.72}, "neighbours": {"Mg": "4 Ta at 2.72 Å, 4 Al at 2.72 Å and 6 Os at 3.14 Å", "Ta": "4 Os at 2.72 Å, 4 Mg at 2.72 Å and 6 Al at 3.14 Å", "Os": "4 Ta at 2.72 Å, 4 Al at 2.72 Å and 6 Mg at 3.14 Å", "Al": "4 Mg at 2.72 Å, 4 Os at 2.72 Å and 6 Ta at 3.14 Å"}, "lowest_mixture_of_other_formulas": [{"formula": "Os2TaAl", "space_group": "Fm-3m", "share_of_atoms": 0.429, "formation_energy_eV_per_atom": -0.652, "structure_is_from": "the Materials Project"}, {"formula": "Mg", "share_of_atoms": 0.25}, {"formula": "Ta2OsAl3", "space_group": "P6_3/mmc", "share_of_atoms": 0.214, "formation_energy_eV_per_atom": -0.47, "structure_is_from": "OQMD"}, {"formula": "Ta2Al", "space_group": "P4_2/mnm", "share_of_atoms": 0.107, "formation_energy_eV_per_atom": -0.302, "structure_is_from": "the Materials Project"}], "energy_above_that_mixture_meV_per_atom": 54}, "structure": {"cell": {"a": 6.279}, "sites": [["Mg", "4a", 0, 0, 0], ["Ta", "4c", 0.25, 0.25, 0.25], ["Os", "4b", 0.5, 0.5, 0.5], ["Al", "4d", 0.75, 0.75, 0.75]], "relaxed_in": "r²SCAN", "before_relaxation": {"source": "a calculated one from the Open Quantum Materials Database", "space_group": "F-43m", "cell": {"a": 6.312}, "sites": [["Mg", "4a", 0, 0, 0], ["Ta", "4c", 0.25, 0.25, 0.25], ["Os", "4b", 0.5, 0.5, 0.5], ["Al", "4d", 0.75, 0.75, 0.75]]}}, "notes_on_the_results": {"notes": ["The formation energy is relative to hcp Mg, bcc Ta, hcp Os and fcc Al.", "No moments survive from a start with parallel spins.", "The band gap is indirect, from L to X. The least direct gap lies at L."]}, "run_times": {"relaxation_and_ground_state": ["The learned potential PET-MAD, first guess at the structure, which DFT may not use (4 atoms): 11 s on 4 vCPUs (AMD EPYC).", "r²SCAN single point, 3 runs (4 atoms): from 4 s (6×6×6 k-mesh) to 7 s (5×5×5 k-mesh, spin-polarised) on 4 vCPUs (Intel Xeon), summing to 17 s.", "r²SCAN relaxation (4 atoms, 5×5×5 k-mesh, 4 steps): 8 s on 4 vCPUs (Intel Xeon).", "r²SCAN single point with band energies, 2 runs (4 atoms, 7×7×7 k-mesh): 5 s (bands at 6 k-points) and 6 s (bands at 74 k-points) on 4 vCPUs (Intel Xeon).", "r²SCAN+SOC single point with band energies (4 atoms, 6×6×6 k-mesh, bands at 8 k-points): 6 s on 4 vCPUs (Intel Xeon).", "Together these used 3.5 vCPU-minutes."]}}